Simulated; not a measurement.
{"formula": "CdAlAsSe", "space_group": "R3m", "property": "lattice thermal conductivity", "of": {"temperature_K": 300}, "method": {"name": "the phonons' Boltzmann equation with three-phonon, four-phonon and isotope scattering, and wave-like tunnelling between branches, on forces from r²SCAN+rVV10", "program": "The DFT code, phono3py 4.13 and FourPhonon 1.3, with our own scripts for the force constants", "known_error": "In our test of r²SCAN near 300 K on 44 crystals that are bonded in three dimensions, it lay typically 13% above single crystals' measured values and 50% above polycrystals', and one in ten was off by a factor of 2."}, "notes": ["The crystal is taken as perfectly ordered, and any mixing of its elements on one kind of site, as in a solid solution, would usually lower the conductivity, and greatly if their masses differ widely.", "The conductivity is a mean over directions, for the perfect lattice as it is at 0 K, whether or not that survives to this temperature.", "The force constants were fitted to the forces in 150 randomly displaced supercells, with Born charges found by perturbation theory with r²SCAN.", "The strongest bonds set the cubic forces' share, which says little of a loosely held atom.", "The carriers' medians are weighted by the heat that each mode carries, and that of the free path needn't be the product of the other two. These medians follow whichever modes still carry the heat, so more scattering can raise them.", "Branches are counted from the lowest at each wavevector.", "The phonons' mesh has 3,249 wavevectors, and a listed mode's share of the heat is that of all its equivalent wavevectors together. The modes nearest Γ also stand for the longer waves that the mesh misses, so their shares, and those of the lowest frequencies, depend on the mesh. The four-phonon rates are sampled at random, so the lifetime and share of a mode that is scattered mostly that way can be far off.", "The grains' walls are taken to scatter every phonon. The values by axis within one grain have the bulk crystal's tunnelling.", "Wavevectors q are in the reciprocal axes of the conventional cell.", "The remaining notes are on the crystal's structure and ground state.", "The gap in r²SCAN+rVV10 is typically 20 to 30% too narrow, by our tests."], "caution": "Some of these results are doubtful; see the notes after them.", "values": {"conductivity_W_per_m_K": 11, "conductivity_by_axis_W_per_m_K": {"a": 12, "b": 12, "c": 9.0}, "isotopically_pure_conductivity_W_per_m_K": 11, "conductivity_in_100_nm_grains_W_per_m_K": 6.2, "conductivity_by_axis_within_one_100_nm_grain_W_per_m_K": {"a": 7.3, "b": 7.3, "c": 4.0}, "frequency_below_which_heat_is_carried_in_100_nm_grains_cm-1": {"50%": 75, "90%": 136}, "percent_of_heat_by_the_lowest_three_branches_in_100_nm_grains": 47, "lattice_thermal_diffusivity_mm2_per_s": 7.4, "isochoric_heat_capacity_MJ_per_m3_K": 1.52, "heat_carriers": {"median_free_path_nm": 53, "median_speed_km_per_s": 2.3, "median_lifetime_ps": 26, "percent_of_heat_capacity_that_carries_half_the_heat": 2.8}, "frequency_below_which_heat_is_carried_cm-1": {"50%": 54, "90%": 116}, "percent_of_heat_by_frequency_cm-1": {"0 to 20": 13, "20 to 40": 27, "40 to 60": 16, "60 to 80": 15, "80 to 100": 12, "100 to 120": 9, "120 to 140": 3, "140 to 160": 1, "over 160": 4}, "percent_of_heat_by_branch": {"1": 15, "2": 24, "3": 23, "4": 21, "5": 11, "6": 1, "7 to 12": 3}, "modes_that_carry_the_most_heat": [{"branch": 3, "at": "q = (1/19, 0, 0)", "equivalent_wavevectors": 6, "frequency_cm-1": 22, "speed_km_per_s": 4.3, "lifetime_ps": 180, "percent_of_heat": 3.8}, {"branch": 2, "at": "q = (1/19, 0, 0)", "equivalent_wavevectors": 6, "frequency_cm-1": 12, "speed_km_per_s": 2.3, "lifetime_ps": 600, "percent_of_heat": 3.8}, {"branch": 1, "at": "q = (1/19, 0, 0)", "equivalent_wavevectors": 6, "frequency_cm-1": 11, "speed_km_per_s": 2.4, "lifetime_ps": 420, "percent_of_heat": 2.8}, {"branch": 3, "at": "q = (1/19, 0, 1/3)", "equivalent_wavevectors": 6, "frequency_cm-1": 32, "speed_km_per_s": 4.3, "lifetime_ps": 100, "percent_of_heat": 2.1}, {"branch": 3, "at": "q = (0, 0, 1/3)", "equivalent_wavevectors": 2, "frequency_cm-1": 28, "speed_km_per_s": 5.1, "lifetime_ps": 160, "percent_of_heat": 2.0}, {"branch": 2, "at": "q = (0, 1/19, 1/3)", "equivalent_wavevectors": 6, "frequency_cm-1": 20, "speed_km_per_s": 2.6, "lifetime_ps": 220, "percent_of_heat": 1.7}, {"branch": 1, "at": "q = (1/19, 0, 1/3)", "equivalent_wavevectors": 6, "frequency_cm-1": 18, "speed_km_per_s": 2.3, "lifetime_ps": 280, "percent_of_heat": 1.6}, {"branch": 3, "at": "q = (0, 1/19, 1/3)", "equivalent_wavevectors": 6, "frequency_cm-1": 33, "speed_km_per_s": 4.2, "lifetime_ps": 79, "percent_of_heat": 1.5}], "heat_capacity_weighted_anharmonic_linewidth_percent_of_frequency": 0.92, "cubic_forces_at_classical_thermal_displacements_percent_of_harmonic": 19, "four_phonon_percent_of_heat_carrying_phonons_scattering": 18, "tunnelling_percent_of_conductivity": 0}, "structure": {"cell": {"a": 4.104, "c": 20.663}, "sites": [["Cd", "3a", 0, 0, 0], ["Al", "3a", 0, 0, 0.4935], ["As", "3a", 0, 0, 0.1254], ["Se", "3a", 0, 0, 0.6105]], "relaxed_in": "r²SCAN+rVV10", "starting_structure": "a calculated one, made by putting other elements into a structure from the Materials Project or the Crystallography Open Database and relaxing it with the learned potential PET-OMat"}, "ground_state": {"method": "r²SCAN+rVV10", "program": "dft", "energy_above_hull_meV_per_atom": 11, "magnetic_order": "none"}, "notes_on_the_results": {"notes": ["The conductivity would be 26% higher without four-phonon scattering, and 2% lower in the relaxation-time approximation.", "Our own correction for the longest sound waves, which phono3py's mesh samples poorly, gives 9% of the conductivity.", "By the fitted force constants, the lowest optical mode at Γ is 50 cm⁻¹, moving the atoms mostly perpendicular to c, with 48% of its kinetic energy on As, 27% on Cd and 17% on Al; and the lowest mode of the waves that double the cell, at q = (0, 0, 3/2), is 33 cm⁻¹, moving the atoms mostly perpendicular to c, with 60% of its kinetic energy on Cd and 33% on Se. Under 40 cm⁻¹ the fit can be off by tens of cm⁻¹, and can hide a weak instability.", "A separate calculation of its harmonic spectrum, by frozen waves, found no imaginary mode at its own wavevectors."]}, "run_times": {"this_property": ["Drawing of randomly displaced supercells: 1 s on 4 vCPUs (Intel Xeon).", "r²SCAN+rVV10 single point, 62 runs: from 9 s (24 atoms, 16 k-points) to 25 s (32 atoms, 24 k-points) on 16 vCPUs (AMD EPYC), summing to 14 min.", "r²SCAN+rVV10 single point, 92 runs: from 10 s (16 atoms, 2×2×2 k-mesh) to 47 s (24 atoms, 12 k-points) on 4 vCPUs, summing to 36 min.", "r²SCAN DFPT permittivity and Born charges with their ground state (4 atoms, 196 k-points, 9×9×9 k-mesh for the density and further k-points of its own for the field's response): 51 s on 4 vCPUs (AMD EPYC).", "phono3py and FourPhonon, phonon Boltzmann transport with three-phonon scattering and randomly sampled four-phonon processes, after a fit of force constants to given forces (4 atoms, 3,249 three-phonon q-points): 2.6 min on 16 vCPUs (AMD EPYC).", "Together these used 7.0 vCPU-hours."]}}